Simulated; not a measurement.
{"material": "amorphous Si₈₆B₁₄ oxynitride with 79% N", "family": "silicate glasses and oxynitrides", "design": {"base": "Si", "second": "B", "second_percent": 14, "third": null, "third_percent": 0, "fourth": null, "fourth_percent": 0, "nitrogen": 79}, "nominal_atomic_percent": {"B": 5.87, "N": 45.86, "O": 12.19, "Si": 36.08}, "method": "One cell of this glass, which learned potentials quenched from the melt and DFT then relaxed. One cell's values scatter about the glass's. Springs kept the hot anions from pairing. So fast a quench leaves more disorder than a real glass has, and the composition may really crystallise or unmix. VASP then calculated the cells in r²SCAN+rVV10 at one k-point, without spin. A learned potential proposes how the ions follow a strain or a field, and directions in which it slides are pinned. That can leave one cell's modulus a fifth too high. The moduli are Voigt's averages, an upper bound. Neighbours are counted within 1.32 times the cation's usual distance to its three nearest anions, and their means are over the cations. The mean bond length averages each kind of bond's median. The formation energy is from the elements' crystals and molecules, with no correction. The electrons' responses are plain r²SCAN's. The spectrum is of independent electrons on a finer mesh, with the empty bands raised by HSE06's shift. Tauc's line is fitted where α is 30,000 to 200,000 per cm, and no gap is given where it ends well below the cells' lowest transitions. The index is at 633 nm, from ε∞ in a finite field, with that spectrum's dispersion.", "check_against_measurements": {"summary": "Against measurements on dense films and bulk glasses of oxides and oxynitrides, this method's mean error, and its root-mean-square error in a change, were: density 1% low and 5% (45 cases); Young's modulus 18% low and 21% (29 cases); index 1% high and 3% (34 cases); dielectric constant κ 3% low and 37% (76 cases); Tauc gap 13% low and 23% (31 cases, and 1 with no value). Over amorphous materials of all sorts, they were 1% high and 2% for 50 bond lengths, and 1% high and 13% for 53 coordination numbers. No formation energy or thermal conductivity was compared.", "properties": {"density": {"bar": "met", "least_change_taken_as_resolved": "12%"}, "Young's modulus": {"bar": "missed, with an error in a change of 21% (23% among films), against a bar of 11% and 64% for predicting no change", "least_change_taken_as_resolved": "26%"}, "refractive index": {"bar": "missed, with an error in a change of 4.1% among films, against a bar of 3.5% and 19% for predicting no change", "least_change_taken_as_resolved": "7%"}, "dielectric constant κ": {"bar": "missed, with an error in a change of 37% (45% among films), against a bar of 15% and 90% for predicting no change", "least_change_taken_as_resolved": "45%"}, "Tauc gap": {"bar": "missed, with an error in a change of 23%, against a bar of 9% and 39% for predicting no change", "least_change_taken_as_resolved": "26%"}, "mean bond length": {"bar": "missed, with an error in a change of 2.7% among films, against a bar of 2% and 22% for predicting no change", "least_change_taken_as_resolved": "4%"}, "mean coordination number": {"bar": "missed, with an error in a change of 13% (15% among films), against a bar of 10% and 69% for predicting no change", "least_change_taken_as_resolved": "17%"}}}, "caution": "Some of these results are doubtful; see the notes after them.", "atoms_in_the_cell": {"B": 6, "N": 46, "O": 12, "Si": 36}, "density_g_per_cm3": 2.998, "youngs_modulus_gpa": 237.114, "mean_coordination": 3.905, "mean_bond_length_angstrom": 1.698, "formation_energy_ev_per_atom": -1.348, "static_dielectric_constant": 7.667, "refractive_index": 1.962, "tauc_gap_ev": 4.622, "bulk_modulus_gpa": 151.99, "shear_modulus_gpa": 95.611, "electronic_dielectric_constant": 3.752, "hse06_gap_between_levels_at_gamma_ev": 3.669, "failures": [], "structure_from_the_learned_potential": {"cubic_cell_side_angstrom": 10.2, "positions_angstrom": {"B": [[4.394, 2.493, 1.11], [2.32, 3.499, 1.796], [0.687, 4.026, 7.667], [3.692, 4.981, 1.094], [4.66, 7.878, 4.305], [7.556, 0.153, 9.617]], "N": [[5.903, 9.756, 1.991], [3.204, 9.594, 7.109], [3.464, 3.557, 0.882], [2.234, 0.275, 3.385], [6.986, 2.986, 8.609], [9.518, 3.425, 7.097], [3.625, 8.515, 1.592], [0.024, 5.945, 5.786], [2.872, 6.638, 6.574], [7.088, 1.937, 3.304], [2.744, 3.17, 3.223], [4.618, 4.936, 5.122], [9.916, 9.535, 9.924], [4.939, 8.339, 5.603], [9.942, 0.371, 4.407], [0.924, 8.868, 2.102], [4.388, 4.304, 7.79], [1.809, 4.153, 6.558], [7.169, 8.993, 9.956], [6.356, 2.814, 5.851], [3.205, 8.048, 4.196], [2.249, 8.314, 9.531], [8.148, 0.523, 8.318], [6.897, 6.87, 1.447], [2.139, 0.815, 9.595], [0.437, 5.148, 8.688], [4.358, 5.375, 2.342], [7.763, 1.054, 0.547], [6.709, 4.685, 3.44], [7.525, 5.186, 6.038], [0.018, 1.486, 1.789], [1.052, 4.083, 1.23], [0.111, 6.846, 0.219], [9.773, 2.196, 9.565], [2.853, 5.903, 0.371], [4.511, 9.96, 9.685], [4.491, 1.128, 4.694], [3.972, 1.311, 1.792], [8.237, 9.513, 2.533], [0.305, 0.516, 7.402], [7.112, 10.138, 5.179], [7.804, 6.277, 8.796], [5.099, 7.325, 9.618], [4.11, 1.977, 7.351], [9.73, 7.93, 7.709], [8.304, 3.613, 1.318]], "O": [[5.564, 6.415, 7.254], [9.021, 3.769, 4.239], [1.098, 8.701, 5.744], [2.171, 5.504, 4.174], [5.721, 2.515, 0.79], [5.693, 7.313, 3.611], [6.093, 4.845, 0.119], [9.007, 8.127, 4.778], [7.459, 7.825, 6.557], [2.065, 1.277, 5.726], [1.634, 3.015, 8.416], [5.908, 9.475, 7.649]], "Si": [[2.52, 8.826, 2.851], [3.368, 1.527, 3.369], [8.523, 9.583, 4.241], [7.156, 0.689, 2.134], [9.101, 4.514, 5.747], [0.616, 0.269, 2.874], [9.934, 3.046, 1.021], [0.814, 0.218, 5.78], [9.568, 6.554, 8.862], [3.591, 0.838, 6.203], [7.089, 8.578, 1.524], [8.561, 2.325, 8.154], [9.975, 7.644, 5.996], [6.237, 1.421, 4.774], [1.72, 5.606, 5.732], [5.664, 8.882, 9.123], [1.021, 1.502, 8.703], [4.432, 9.985, 1.195], [7.156, 6.376, 7.185], [7.87, 3.516, 3.042], [6.361, 8.953, 6.201], [0.828, 8.413, 0.418], [5.93, 6.03, 2.645], [3.222, 8.25, 5.99], [3.52, 4.707, 3.741], [6.531, 6.376, 10.015], [6.883, 3.416, 0.128], [3.019, 3.329, 7.455], [1.191, 5.462, 0.051], [2.959, 9.784, 8.886], [4.273, 5.642, 6.716], [6.278, 4.417, 5.092], [5.577, 2.981, 7.466], [9.462, 0.78, 0.446], [3.502, 7.487, 0.17], [9.501, 9.572, 8.239]]}}, "structure_relaxed_by_dft": {"cubic_cell_side_angstrom": 10.194, "positions_angstrom": {"B": [[4.386, 2.481, 1.121], [2.314, 3.48, 1.789], [0.692, 4.023, 7.652], [3.702, 4.967, 1.087], [4.664, 7.898, 4.293], [7.526, 0.161, 9.601]], "N": [[5.902, 9.744, 1.979], [3.189, 9.582, 7.114], [3.465, 3.545, 0.885], [2.219, 0.275, 3.396], [6.987, 2.986, 8.6], [9.518, 3.414, 7.081], [3.617, 8.503, 1.605], [0.027, 5.941, 5.775], [2.872, 6.638, 6.566], [7.074, 1.948, 3.296], [2.749, 3.174, 3.225], [4.618, 4.93, 5.121], [9.911, 9.519, 9.916], [4.95, 8.353, 5.594], [9.925, 0.396, 4.409], [0.92, 8.868, 2.1], [4.382, 4.307, 7.798], [1.825, 4.157, 6.546], [7.16, 8.99, 9.94], [6.358, 2.821, 5.852], [3.204, 8.068, 4.203], [2.239, 8.304, 9.54], [8.144, 0.521, 8.317], [6.899, 6.865, 1.435], [2.139, 0.824, 9.6], [0.439, 5.131, 8.678], [4.364, 5.364, 2.337], [7.75, 1.063, 0.533], [6.718, 4.698, 3.44], [7.536, 5.19, 6.031], [0.023, 1.478, 1.777], [1.051, 4.077, 1.227], [0.108, 6.825, 0.222], [9.771, 2.2, 9.558], [2.848, 5.896, 0.387], [4.499, 9.949, 9.685], [4.492, 1.122, 4.701], [3.958, 1.3, 1.81], [8.236, 9.52, 2.53], [0.307, 0.506, 7.402], [7.11, 10.146, 5.179], [7.801, 6.266, 8.79], [5.091, 7.316, 9.61], [4.116, 1.982, 7.337], [9.737, 7.911, 7.706], [8.297, 3.608, 1.312]], "O": [[5.566, 6.416, 7.231], [9.018, 3.756, 4.231], [1.079, 8.707, 5.735], [2.182, 5.527, 4.155], [5.711, 2.48, 0.781], [5.688, 7.313, 3.601], [6.084, 4.823, 0.131], [8.995, 8.134, 4.773], [7.468, 7.836, 6.574], [2.067, 1.282, 5.738], [1.634, 3.004, 8.394], [5.897, 9.488, 7.645]], "Si": [[2.505, 8.82, 2.858], [3.359, 1.529, 3.387], [8.515, 9.595, 4.238], [7.138, 0.704, 2.12], [9.104, 4.505, 5.736], [0.603, 0.271, 2.878], [9.928, 3.046, 1.015], [0.808, 0.226, 5.774], [9.566, 6.536, 8.856], [3.593, 0.832, 6.21], [7.097, 8.573, 1.516], [8.561, 2.319, 8.139], [9.965, 7.64, 5.987], [6.235, 1.435, 4.773], [1.724, 5.607, 5.712], [5.656, 8.877, 9.118], [1.017, 1.498, 8.697], [4.423, 9.977, 1.202], [7.158, 6.374, 7.179], [7.866, 3.522, 3.032], [6.367, 8.958, 6.201], [0.813, 8.397, 0.424], [5.932, 6.03, 2.64], [3.237, 8.245, 5.992], [3.529, 4.705, 3.74], [6.522, 6.354, 10.003], [6.881, 3.385, 0.131], [3.022, 3.326, 7.455], [1.193, 5.445, 0.053], [2.942, 9.774, 8.892], [4.268, 5.638, 6.719], [6.282, 4.425, 5.092], [5.578, 2.984, 7.469], [9.445, 0.769, 0.443], [3.496, 7.479, 0.18], [9.488, 9.551, 8.237]]}}, "notes_on_the_results": {"known_limit": "Over the 6 cells of amorphous Si₈₆B₁₄ oxynitride with 79% N, 2 of the 35 B atoms have only two neighbours. The learned potential's fast quench often leaves such atoms, so boron's coordination here, and the properties that depend on it, needn't be a real glass's."}, "run_times": ["melt and quench on the learned potential PET-MAD-S 1.6 (with VASP's single points, to correct its pressure), 6 runs (98 to 100 atoms): 7,021 to 7,520 s each on 4 vCPUs (AMD EPYC).", "r²SCAN+rVV10 relaxation in VASP, 6 runs (98 to 100 atoms): 229 to 804 s each on 16 vCPUs (AMD EPYC, Intel Xeon).", "r²SCAN response to a field in VASP, 4 runs (100 atoms): 799 to 940 s each on 16 vCPUs (AMD EPYC).", "r²SCAN+rVV10 force constants in VASP, 4 runs (100 atoms): 348 to 524 s each on 16 vCPUs (AMD EPYC, Intel Xeon).", "r²SCAN+rVV10 elastic constants in VASP, 6 runs (98 to 100 atoms): 502 to 745 s each on 16 vCPUs (AMD EPYC, Intel Xeon).", "HSE06 levels in VASP, 4 runs (100 atoms): 111 to 133 s each on 16 vCPUs (AMD EPYC).", "r²SCAN optical spectrum in VASP, 4 runs (100 atoms): 405 to 610 s each on 16 vCPUs (AMD EPYC, Intel Xeon)."]}